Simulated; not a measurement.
{"formula": "Ca4CdSe5", "space_group": "R-3m", "property": "band gap", "method": {"name": "HSE06, without phonons or spin–orbit coupling, but for the values that name the coupling", "program": "dft", "known_error": "In our tests on 150 semiconductors to which it gave 1 to 4 eV, HSE06 missed the measured gap by 0.3 eV on average, and was up to about 1 eV too narrow in ionic ones."}, "notes": ["The change that spin–orbit coupling makes to the gap is from HSE06 made self-consistent with it.", "In our tests on 16 gaps under 4 eV, HSE06 with the coupling was 0.2 eV narrower than measured on average, and it can be 1 eV narrower in an ionic crystal.", "Coordinates of k are in the reciprocal axes of the conventional cell."], "structure": {"cell": {"a": 4.152, "c": 50.491}, "sites": [["Ca", "6c", 0, 0, 0.2006], ["Ca", "6c", 0, 0, 0.3982], ["Cd", "3a", 0, 0, 0], ["Se", "3b", 0, 0, 0.5], ["Se", "6c", 0, 0, 0.0988], ["Se", "6c", 0, 0, 0.3024]], "relaxed_in": "r²SCAN+rVV10", "starting_structure": "a calculated one from the Alexandria database"}, "values": {"band_gap_eV": 3.05, "gap_type": "indirect", "valence_top_at": "zone-boundary point k = (0, 0, 1.5)", "conduction_bottom_at": "zone-boundary point k = (0, 0.5, 1)", "least_direct_gap_eV": 3.27, "least_direct_gap_at": "Γ", "band_gap_with_spin_orbit_eV": 2.91, "least_direct_gap_with_spin_orbit_eV": 3.15}, "ground_state": {"method": "r²SCAN+rVV10", "program": "dft", "energy_above_hull_meV_per_atom": 24, "band_gap_eV": 2.54, "magnetic_order": "none"}, "run_times": {"this_property": ["HSE06 single point with band energies (10 atoms, 49 k-points, bands at 3 k-points): 47 s on 16 vCPUs (Intel Xeon).", "r²SCAN+SOC single point with band energies (10 atoms, 25 k-points, with a search for the band edges over many further k-points): 7 s on 16 vCPUs (AMD EPYC).", "HSE06+SOC single point with band energies (10 atoms, 49 k-points, bands at 2 k-points): 3.5 min on 32 vCPUs (Intel Xeon).", "r²SCAN single point, 2 runs (10 atoms): 8 s (49 k-points) and 20 s (196 k-points) on 4 vCPUs (Intel Xeon).", "r²SCAN single point with band energies, 2 runs (10 atoms, 49 k-points): 18 s (bands at 12 k-points) and 21 s (bands at 29 k-points) on 4 vCPUs (Intel Xeon).", "Together these used 2.2 vCPU-hours."]}}